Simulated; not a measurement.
{"formula": "Li4AlCr3O8", "space_group": "P-1", "property": "refractive index and optical absorption", "method": {"name": "r²SCAN+U by independent particles, moved to HSE06's gap, without excitons, local fields, phonons or spin–orbit coupling", "program": "dft", "known_error": "We have no test on magnets, and in our tests on 54 other crystals with direct gaps over 1.2 eV, it missed the refractive index measured below the gap by 3% on average."}, "notes": ["In a magnet one shift for all transitions is crude, and those within an ion's own shell, which colour many such crystals, are missing.", "The onsets share the error of HSE06's gap. In our tests on 44 magnetic insulators of 3d metals, HSE06 missed the measured gap, mostly an edge of absorption, by 0.7 eV on average, and was usually too wide.", "The remaining notes are on the crystal's structure and ground state.", "In our tests on oxides, the gap in r²SCAN with a U missed measured ones by 0.5 eV on average, and was about as often too wide as too narrow.", "r²SCAN+U can choose the wrong magnetic order, or give one to a crystal that really has none."], "values": {"refractive_index_at_long_wavelengths": 1.94, "electronic_permittivity": 3.75, "refractive_index_at_589_nm": 1.97, "refractive_index_at_589_nm_by_polarisation": {"perpendicular to the ac plane": 1.88, "at 4° from a": 2.01, "at 4° from c": 2.02}, "birefringence_at_long_wavelengths": 0.126, "birefringence_at_589_nm": 0.138, "abbe_number": 40, "onset_of_direct_absorption_at_1_per_μm_eV": 5.26, "onset_above_band_gap_eV": 0.11, "onset_of_direct_absorption_at_10_per_μm_eV": 5.58, "direct_absorption_at_589_nm_per_μm": 0, "efficiency_of_an_ideal_solar_cell_0.5_μm_thick_by_direct_absorption_percent": 0.0}, "structure": {"cell": {"a": 4.976, "b": 5.054, "c": 5.762, "alpha": 106.55, "beta": 90.02, "gamma": 99.44}, "sites": [["Li", "2i", 0.248, 0.4994, 0.8765], ["Li", "2i", 0.2489, 0.4997, 0.373], ["Al", "1a", 0, 0, 0], ["Cr", "1b", 0, 0, 0.5], ["Cr", "2i", 0.4997, 0.9992, 0.7524], ["O", "2i", 0.1233, 0.7773, 0.7033], ["O", "2i", 0.1243, 0.7794, 0.1857], ["O", "2i", 0.3573, 0.2228, 0.0552], ["O", "2i", 0.3744, 0.2285, 0.5575]], "relaxed_in": "r²SCAN+U (U = 1 eV on Cr)", "starting_structure": "a calculated one from the Materials Project"}, "ground_state": {"method": "r²SCAN+U", "program": "dft", "energy_above_hull_meV_per_atom": 2, "magnetic_order": "antiferromagnetic"}, "notes_on_the_results": {"notes": ["Every transition is moved up by 1.52 eV, which makes the least direct gap 5.20 eV, as in HSE06. The band gap in HSE06 is 5.15 eV, and without phonons nothing is absorbed between the two. The calculated cell, of 32 atoms, is nearly 8 copies of a smaller one, whose bands it folds together, so the least direct gap here may be an indirect gap of that smaller cell.", "The transition across r²SCAN+U's least direct gap is forbidden or nearly so: its Kane energy 2|p|²/m is under 0.01 eV. The first transition at that point whose mean Kane energy is 1 eV or more lies 1.92 eV higher.", "The polarisations' onsets lie close together: their spread, from where one reaches 1 per μm to where all do, is 0.07 eV.", "Up to 12 eV, the mean ε₂, smoothed by 0.1 eV, has peaks of 1.3 at 5.9 eV, 5.9 at 7.9 eV and 5.4 at 8.8 eV."]}, "run_times": {"this_property": ["HSE06 single point with band energies (32 atoms, 24 k-points, bands at 7 k-points, spin-polarised): 30 s on 16 vCPUs (AMD EPYC).", "r²SCAN+U single point with independent-particle optics (32 atoms, 160 k-points, 40-point k-mesh for the optics, 207 bands, k·p interpolation between the k-points, spin-polarised): 45 s on 16 vCPUs (AMD EPYC).", "r²SCAN+U single point with independent-particle optics (32 atoms, 160 k-points, 1 k-point for the optics, 77 empty bands, spin-polarised): 73 s on 16 vCPUs (Intel Xeon).", "Together these used 39 vCPU-minutes."]}}